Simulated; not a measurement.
{"property": "migration barrier of a dopant or an impurity", "host": "C", "host_structure": "diamond-cubic", "guest": "H", "defect": "interstitial H", "charge": -1, "unpaired_electrons": 0, "choice_of_charge": "A rough first look in r²SCAN tried the charges +1 and −1. This one was taken as the lowest of those over part of the gap. It needn't be the stable one at a given Fermi level.", "definition": "The highest point of the lowest path that was found on which the guest can travel without end in at least one direction, counted from the defect's lowest form (a form is a relaxed local minimum), at a fixed charge and spin. As for diffusion in equilibrium, the path needn't pass through that form, though a guest that starts there has to get out of it first. The guest may take a host atom's site while that atom stays beside it (within 3.3 Å for the lowest form, unless the path has a lower one, and about 4.7 Å on the way, or 0.3 Å more in the larger cell). It leaves out the energy to form the defect, and any trapping at others.", "method": "Plane-wave PAW DFT in our DFT code, on the host's r²SCAN lattice, with the supercell fixed and all atoms free. Forms were relaxed from many starts and joined by climbing-image elastic bands, in r²SCAN at 420 eV, in 128 sites with one mean-value k-point. The search then went on from its low forms and hops in 432 sites with the Γ point. In all it took 64 relaxations and 56 bands in r²SCAN. r²SCAN's barrier is from single points on the deciding structures, at 520 eV with one mean-value k-point. HSE06's adds to each of those the change from r²SCAN to HSE06 in the 128-site cell, where both relaxed the forms and the bands. HSE06 had no search of its own. The barrier has no spin polarisation. Single points at 420 eV, with the searches' k-points, then tested the lowest form and the highest saddle against r²SCAN's triplet and, if that lay under 2.5 eV above, against a start with opposite spins. Warnings about magnetism can come from those. A charged cell has a uniform background, and no correction, which would nearly cancel in a barrier. There is no zero-point, thermal, spin–orbit or added dispersion term.", "known_errors": "Against measured barriers of interstitials, r²SCAN missed 13 in covalent semiconductors, mostly silicon, by 0.11 eV on average (at worst 0.75 too low); 5 of H, Li and He in TiO₂, SnO₂ and In₂O₃ by 0.42 eV on average (at worst 1.15 too low); and 10 loosely measured ones, most in nitrides, by 0.43 eV on average (at worst 1.15 too low). HSE06 did about as well. None was of a halogen or in HfO₂, ZrO₂ or Al₂O₃, and a measured barrier can include trapping or be along a harder direction. The search can miss a lower form or path. A second one, with other random starts and twice the effort, moved 3 of 97 barriers by over 0.1 eV. VASP, on the same structures, came within 0.02 eV of 18 r²SCAN barriers of closed-shell defects in hosts with a gap, on average, and 0.11 at worst.", "migration_barrier_eV": {"r2SCAN": 2.48, "HSE06": 2.48}, "r2SCAN_barrier_is_for_travel": "in all three dimensions", "directions": {"about": "These are r²SCAN's as relaxed, and those by extent count from form A. Directions and planes are in the conventional cell, and stand for their equivalents, which together may span more dimensions than one path does. All but the lowest had a lighter search, and so are upper bounds.", "r2SCAN_barriers_by_extent_of_travel_eV": {"in all three dimensions": 2.47}}, "path": {"about": "Structures and energies here are r²SCAN's as relaxed, before the final single points, and energies count from form A. A letter stands for all of a form's copies by symmetry, and a hop may be taken either way. Up to five of the lowest forms are listed, with those on the path. Other atoms than those named may lie well off their sites.", "forms": {"A": {"r2SCAN_energy_eV": 0.0, "is": "H 0.8 Å from a site of C. Nearest to the guest are 2 C at 1.16 Å and 6 C at 2.00 Å."}, "B": {"r2SCAN_energy_eV": 1.49, "is": "H between the sites. Nearest to the guest are 1 C at 1.07 Å and 9 C at 1.64 to 1.87 Å."}}, "hops": [{"hop": 1, "between": ["B", "A"], "largest_moves": "H by 1.4 Å", "r2SCAN_energies_along_it_eV": [1.49, 2.47, 1.59, 0.41, 0.0], "is_the_highest": true}], "a_sequence_of_hops_that_repeats": [1, 1], "at_the_highest_saddle": "Nearest to the guest are 1 C at 1.06 Å and 6 C at 1.64 to 1.82 Å."}, "r2SCAN_as_relaxed_by_sites_in_the_supercell_eV": {"128": 2.38, "432": 2.47, "128, for the larger cell's form and saddle": 2.38}, "structures": {"about": "The cells are the host's r²SCAN ones. The atoms are those within 4.5 Å of the guest, in Å from it, as r²SCAN relaxed them. The saddle needn't lie beside the lowest form.", "space_group": "Fd-3m (227)", "conventional_cell_ang": [[3.56, 0.0, 0.0], [0.0, 3.56, 0.0], [0.0, 0.0, 3.56]], "supercell_ang": [[0.0, 10.68, 10.68], [10.68, 0.0, 10.68], [10.68, 10.68, 0.0]], "lowest_form": ["H 0.00 0.00 0.00", "C -0.67 0.67 -0.67", "C 0.67 -0.67 0.67", "C 0.39 1.39 -1.39", "C 1.39 0.39 1.39", "C 1.39 -1.39 -0.39", "C -1.39 -0.39 -1.39", "C -1.39 1.39 0.39", "C -0.39 -1.39 1.39", "C 1.31 2.21 -0.45", "C 1.31 0.45 -2.21", "C 2.21 -0.45 -1.31", "C 2.21 1.31 0.45", "C -0.45 -1.31 -2.21", "C 0.45 -2.22 -1.31", "C -0.45 2.21 1.32", "C 0.45 1.31 2.22", "C -2.22 -1.31 -0.45", "C -2.22 0.45 1.31", "C -1.31 -2.22 0.45", "C -1.31 -0.45 2.22", "C 0.44 -0.44 -3.11", "C 0.44 3.11 0.44", "C 3.11 0.44 -0.44", "C -0.44 -3.11 -0.44", "C -3.11 -0.44 0.44", "C -0.44 0.44 3.11", "C -0.45 2.27 -2.27", "C -2.27 0.45 -2.27", "C -2.27 2.27 -0.45", "C 2.27 -0.45 2.27", "C 2.27 -2.27 0.45", "C 0.45 -2.27 2.27", "C -1.35 3.14 -1.35", "C -1.35 1.35 -3.14", "C -3.14 1.35 -1.35", "C 3.14 -1.35 1.35", "C 1.35 -3.14 1.35", "C 1.35 -1.35 3.14", "C 2.22 1.33 -3.11", "C 2.22 3.11 -1.33", "C 3.11 -1.33 -2.22", "C 3.11 2.22 1.33", "C 1.33 -3.11 -2.22", "C -1.33 -2.22 -3.11", "C 1.33 2.22 3.11", "C -1.33 3.11 2.22", "C -3.11 -2.22 -1.33", "C -3.11 1.33 2.22", "C -2.22 -3.11 1.33", "C -2.22 -1.33 3.11", "C -0.45 0.45 -4.01", "C -0.45 4.01 -0.45", "C 4.01 -0.45 0.45", "C -4.01 0.45 -0.45", "C 0.45 -4.01 0.45", "C 0.45 -0.45 4.01", "C 3.11 2.22 -2.22", "C 2.22 -2.22 -3.11", "C 2.22 3.11 2.22", "C -2.22 -3.11 -2.22", "C -2.22 2.22 3.11", "C 4.00 1.33 -1.33", "C -3.11 -2.22 2.22", "C 1.33 -1.33 -4.00", "C 1.33 4.00 1.33", "C -1.33 -4.00 -1.33", "C -1.33 1.33 4.00", "C -4.00 -1.33 1.33", "C 0.44 3.14 -3.14", "C -3.14 -0.44 -3.14", "C -3.14 3.14 0.44", "C 3.14 -3.14 -0.44", "C 3.14 0.44 3.14", "C -0.44 -3.14 3.14"], "highest_saddle": ["H 0.00 0.00 0.00", "C 0.72 0.31 0.72", "C -1.09 0.59 -1.09", "C -0.30 1.64 -0.30", "C 1.68 -0.45 -0.16", "C -0.16 -0.45 1.68", "C 0.74 -1.28 -1.06", "C -1.06 -1.28 0.74", "C -0.16 -0.35 -1.94", "C -1.94 -0.35 -0.16", "C -0.16 -2.16 -0.16", "C 1.60 1.41 1.60", "C 0.68 2.35 -1.09", "C -1.09 2.35 0.69", "C 2.50 0.51 -1.05", "C -1.05 0.51 2.50", "C 1.60 1.41 -1.95", "C -1.95 1.41 1.60", "C 2.54 -1.30 0.72", "C 0.72 -1.30 2.54", "C 0.72 0.53 -2.84", "C -2.84 0.53 0.72", "C -1.98 1.43 -1.97", "C 1.62 -2.18 1.62", "C 0.72 -3.05 0.72", "C -1.06 -1.25 -2.83", "C -2.83 -1.25 -1.06", "C 1.61 -2.17 -1.96", "C -1.96 -2.17 1.61", "C -1.06 -3.04 -1.06", "C 2.48 2.29 0.71", "C 0.71 2.29 2.48", "C -1.95 -2.14 -1.95", "C 2.49 0.51 2.49", "C 1.59 3.20 -0.18", "C -0.18 3.20 1.59", "C 3.38 1.40 -0.17", "C -0.17 1.40 3.38", "C 3.39 -0.38 1.61", "C 1.61 -0.38 3.39", "C -0.17 3.23 -1.99", "C -1.99 3.23 -0.17", "C -1.07 2.32 -2.86", "C -2.86 2.32 -1.07", "C 3.39 -0.37 -1.95", "C -1.95 -0.37 3.39", "C 2.50 -1.26 -2.84", "C -2.84 -1.26 2.50", "C -0.18 1.42 -3.74", "C -3.74 1.42 -0.17", "C 3.41 -2.18 -0.17", "C -0.17 -2.18 3.41", "C -2.85 0.53 -2.85", "C 1.61 -0.37 -3.73", "C -3.73 -0.37 1.61", "C 2.50 -3.05 -1.06", "C -1.06 -3.05 2.50", "C 0.71 4.09 0.71", "C -1.95 -0.36 -3.73", "C -3.73 -0.36 -1.95", "C 0.72 -3.05 -2.85", "C -2.85 -3.05 0.72", "C 1.61 -3.94 -0.17", "C -0.17 -3.94 1.61", "C -0.17 -2.15 -3.73", "C -3.73 -2.15 -0.17", "C 4.27 0.52 0.72", "C 0.72 0.52 4.27", "C -1.08 4.10 -1.08", "C -0.17 -3.93 -1.95", "C -1.95 -3.93 -0.17", "C 2.49 2.30 -2.84", "C -2.84 2.30 2.49"]}, "warnings_in_any_run_including_those_set_aside": {"cutoff_below_recommended": "The cutoff of 420 eV is below the recommended 500 eV.", "neb_end_point": "The last end point is at least 0.210 eV higher than another geometry on the same side of the energy maximum, so the barrier from this end point is underestimated.", "lost_moment": "An atom or the cell lost its initial magnetic moment."}, "run_times": ["a first look at one charge, with several r²SCAN relaxations side by side, in our DFT code (129 atoms): 59 s on 16 vCPUs (AMD EPYC).", "a stretch of the search, which is many r²SCAN relaxations and elastic bands, in our DFT code, 3 runs (129 to 433 atoms): 1,164 to 1,979 s each on 16 vCPUs (AMD EPYC).", "r²SCAN single point, in our DFT code, 2 runs (129 atoms): 14 to 21 s each on 16 vCPUs (AMD EPYC).", "r²SCAN single point, at the higher cutoff and on the finer mesh, in our DFT code, 2 runs (433 atoms): 52 to 62 s each on 16 vCPUs (AMD EPYC).", "relaxations in r²SCAN and then in HSE06, in our DFT code (129 atoms): 47 s on 16 vCPUs (AMD EPYC).", "elastic bands in r²SCAN and then in HSE06, with their ends' relaxations, in our DFT code (129 atoms): 236 s on 16 vCPUs (AMD EPYC).", "HSE06 single point, in our DFT code (129 atoms): 42 s on 16 vCPUs (AMD EPYC).", "r²SCAN single points that test a closed shell against spin-polarised states, in our DFT code (433 atoms): 243 s on 16 vCPUs (AMD EPYC).", "r²SCAN and HSE06 single points that test a closed shell against spin-polarised states, in our DFT code, 2 runs (129 atoms): 219 to 253 s each on 16 vCPUs (AMD EPYC)."]}